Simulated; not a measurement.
{"formula": "Sr2Ca", "space_group": "Cmcm", "property": "Bader charges", "method": {"name": "r²SCAN, with Bader's analysis of the density", "program": "our DFT code", "known_error": "In our tests on over 100 crystals, our DFT code's and VASP's mean charges of an element differed by 0.01 e in the median, and by about 0.3 e at most, in perchlorates, where our DFT code's match a calculation with all the electrons."}, "notes": ["Sites are numbered by element in the order of the structure's list, and are given only where an element's atoms differ by 0.05 e or more.", "A Bader charge is not an oxidation state: in a salt it's usually smaller, and in an alloy it also counts how the atoms share the space.", "Our own script averages the atoms' charges, and gives any maximum of the density on a bond between two like atoms of a non-metal or metalloid to those atoms."], "caution": "Some of these results are doubtful; see the notes after them.", "structure": {"cell": {"a": 4.187, "b": 21.771, "c": 6.807}, "sites": [["Sr", "4c", 0, 0.0572, 0.25], ["Sr", "4c", 0, 0.3845, 0.25], ["Ca", "4c", 0, 0.7232, 0.25]], "relaxed_in": "r²SCAN", "starting_structure": "a calculated one from the Alexandria database"}, "values": {"mean_charges_e": null}, "ground_state": {"method": "r²SCAN", "program": "our DFT code", "energy_above_hull_meV_per_atom": 0, "magnetic_order": "ferrimagnetic"}, "notes_on_the_results": {"notes": ["A run for this analysis departs from the ground state's: the energy differs by over 25 meV per atom. So one of the two isn't converged, or they are in different states. For that reason its figures, which follow, don't count as the crystal's values.", "Bader charges, in e, as each element's mean: Sr +0.29 and Ca −0.58.", "Where an element's atoms differ, their charges by site are: Sr1 +0.39 and Sr2 +0.18.", "The atoms' regions have mean volumes, in Å³, of: Sr 47.1 and Ca 61.0.", "The remaining notes are on the crystal's structure and ground state.", "DFT often gives a metal weak moments that the real one lacks, so this one's may not be real."]}, "run_times": {"this_property": ["Our DFT code, r²SCAN single point with Bader charges, 2 runs (6 atoms, 336 k-points, spin-polarised): 72 to 80 s each on 16 vCPUs (Intel Xeon)."]}}